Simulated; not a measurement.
{"material": "amorphous SiO₂/largely crystalline HfO₂ with an oxide layer of 50% P and 50% W", "family": "dipole layers between amorphous silica and largely crystalline hafnia", "design": {"dopant": "W", "codopant": "P", "share": 50}, "added_cations_1e14_per_cm2": {"P": 3.63, "W": 3.63}, "method": "Learned potentials made this structure. NEP89 quenched the two films, and PET-MAD relaxed them, and then, with every mass set to 25 u, melted the middle of the stack at 5000 K, held it at 3200 K for 4.5 ps, cooled it to 1400 K in 9 ps and then to 100 K, and relaxed it. r²SCAN at 500 eV (PAW, Γ point, dipole correction) then relaxed it for up to 12 steps, towards 0.12 eV/Å. Atoms tagged 0 stayed where the potentials put them, and those tagged 2 moved as one body. The undoped stacks' and crystalline oxides' values were calculated beforehand in the DFT code, with the same PAW files. A threshold shift is the vacuum step of a blank, which is the same stack with a layer of HfO₂, less this stack's. In trials with P alone, no chain of bonds joined the silica to the hafnia in 3 of 16 cells. The shift of such a cell is that of two separate faces with the oxide between them, and not of a bonded gate stack.", "check_against_measurements": "This method missed its check: for six elements, differences between mean shifts were 0.32 V off, where 0.25 was allowed and predicting no change gives 0.44. That supports a large change's direction, and not its size. The other quantities are unchecked. No measured shift was compared for P. No measured shift was compared for W.", "limits": "There is no silicon channel, gate metal or fixed charge, and the layer was put at the interface by hand. The potentials have no explicit long-range electrostatics. PET-MAD's energies favour large dipoles more than r²SCAN's do, so it probably exaggerates differences between layers. The slab's free faces can set its gap. The melt's height is fixed by an assumed volume for each oxide, which the added thickness mostly repeats.", "note": "This is one small glass. Its step scatters from glass to glass by 0.6 to 1.2 V, depending on the layer, so only the mean of many is a prediction. A state's shares are as the DFT code divides it among the atoms, and another division would give other shares.", "zero_of_the_shifts": "The blank only adds HfO₂ to HfO₂, which should shift nothing, yet its vacuum step lies 0.26 ± 0.05 V from that of the stack with no layer, for an unknown cause. So the zero of these shifts is unsure by about that much, and those from the blank were mostly more negative than the measured ones.", "threshold_shift_of_all_cells_V": {"mean": -0.335, "standard_error": 0.097, "cells": 124, "mean_from_the_stack_with_no_layer": -0.058}, "r2SCAN": {"vacuum_step_hafnia_less_silica_eV": 1.484, "slab_gap_eV": 0.287, "highest_filled_state_shares": {"O": 0.96, "Si": 0.0, "Hf": 0.04, "P": 0.0, "W": 0.0}, "lowest_empty_state_shares": {"O": 0.39, "Si": 0.04, "Hf": 0.0, "P": 0.0, "W": 0.57}, "threshold_shift_V": -3.164, "largest_force_left_eV_per_angstrom": 0.113, "dopants": {"P": {"effective_coordination_number": 3.93, "oxygen_bond_angstrom": 1.536, "share_of_its_oxygens_on_Si": 0.06, "share_of_its_oxygens_on_Hf": 0.75}, "W": {"effective_coordination_number": 4.04, "oxygen_bond_angstrom": 1.799, "share_of_its_oxygens_on_Si": 0.24, "share_of_its_oxygens_on_Hf": 0.47}}, "Si_O_Si_bridges": 44, "oxygens_on_one_Si": 8, "O_O_bonds": 0}, "structure_from_the_learned_potentials": {"cell_angstrom": [10.5, 10.5, 31.0], "elements": "O O Si O O Si O Si Si O O O Si O O O O O O O O O O Si O O O O O Si Si O Si Si O O O O Si O O O O Si Si O Si Si Si O O Si Si O Si O O O Si O O O Si O Si O O Si O O O Si O O Hf O O O Hf O Hf O O O O O O Hf O O Hf O O O O O Hf O Hf O Hf O Hf O Hf Hf O Hf Hf Hf O Hf O O Hf O O Hf O Hf O Hf O O O O O O O O Hf Hf O Hf O O O O Hf O Hf O O O O O O O P O O P O O O O W O O O O O O P O O O O W W O P W O", "tags": "101110010000011110111100011001100101111000100010100000101101001000011010121221211211122112111121122211222212222121212122112212211112111222211212111111111111111111111111111111", "positions_angstrom": [[6.657, 7.565, 11.45], [4.267, 9.809, 8.975], [2.063, 1.371, 11.894], [9.61, 2.463, 14.357], [0.454, 1.625, 12.11], [1.011, 0.326, 6.928], [6.202, 9.382, 7.055], [7.501, 0.072, 12.067], [4.406, 6.244, 7.396], [1.91, 1.123, 5.826], [3.037, 5.492, 7.787], [6.726, 3.792, 5.367], [10.164, 8.204, 6.815], [1.144, 6.484, 10.172], [8.534, 0.719, 13.155], [2.521, 0.063, 12.728], [8.696, 2.973, 11.79], [7.624, 4.59, 7.785], [2.18, 9.103, 10.553], [6.384, 9.769, 12.927], [2.828, 2.633, 12.561], [2.57, 1.119, 10.36], [8.337, 10.475, 8.045], [10.288, 6.881, 9.356], [7.386, 8.302, 9.094], [1.984, 4.06, 9.593], [8.349, 9.542, 11.168], [5.408, 3.419, 7.649], [9.9, 5.67, 8.351], [2.718, 9.092, 12.086], [5.718, 8.379, 12.492], [10.489, 1.35, 7.633], [3.357, 1.663, 6.353], [1.958, 5.22, 10.721], [8.288, 2.269, 6.713], [3.534, 5.704, 11.169], [2.02, 8.078, 13.108], [1.385, 4.707, 12.161], [7.927, 8.095, 10.574], [9.252, 4.658, 5.863], [2.946, 2.609, 7.634], [0.332, 9.541, 6.202], [4.276, 8.702, 11.884], [2.288, 4.052, 7.962], [7.985, 3.82, 6.395], [8.599, 2.178, 9.349], [7.666, 2.58, 10.591], [4.647, 9.438, 7.434], [2.756, 10.223, 9.502], [0.233, 6.815, 6.18], [1.908, 10.267, 8.152], [6.268, 4.406, 8.638], [8.918, 1.454, 7.952], [4.84, 5.424, 6.031], [2.149, 3.878, 13.349], [10.433, 8.205, 8.429], [5.689, 4.903, 15.717], [6.614, 3.722, 10.072], [7.622, 9.087, 7.708], [9.171, 7.082, 10.518], [4.16, 0.255, 6.581], [5.475, 5.844, 8.605], [9.549, 2.047, 12.818], [4.175, 7.852, 7.187], [10.364, 5.351, 6.818], [8.543, 8.26, 6.656], [1.026, 4.237, 6.961], [1.666, 8.087, 14.728], [4.509, 3.97, 18.058], [4.233, 2.712, 5.437], [6.872, 1.258, 11.155], [5.255, 3.833, 6.052], [7.075, 10.156, 15.934], [6.649, 0.692, 25.573], [3.917, 0.841, 20.471], [6.652, 4.191, 25.583], [1.398, 0.69, 25.573], [8.785, 9.144, 17.623], [2.693, 9.432, 25.204], [0.462, 0.207, 19.13], [4.286, 4.262, 20.184], [9.419, 2.44, 23.814], [3.874, 0.647, 18.557], [7.556, 5.008, 17.922], [3.132, 8.014, 15.453], [9.09, 7.692, 25.625], [6.697, 5.938, 23.621], [0.506, 10.042, 17.304], [1.348, 3.454, 17.829], [6.694, 9.441, 23.616], [6.824, 5.713, 21.558], [10.193, 0.768, 21.96], [2.626, 5.265, 20.071], [5.725, 7.587, 21.952], [6.698, 2.448, 23.619], [6.679, 7.485, 17.203], [5.621, 5.785, 17.725], [1.446, 5.936, 23.621], [2.696, 2.435, 25.207], [6.65, 7.693, 25.574], [6.646, 9.247, 21.44], [5.257, 4.417, 21.932], [7.945, 9.438, 25.199], [4.166, 9.434, 23.814], [0.032, 0.689, 24.099], [7.946, 2.438, 25.203], [8.761, 7.913, 13.774], [7.946, 5.938, 25.206], [2.694, 5.933, 25.208], [0.031, 7.688, 24.1], [3.839, 7.686, 25.631], [3.117, 2.277, 17.84], [3.844, 4.184, 25.633], [8.132, 4.243, 21.765], [5.28, 7.686, 24.103], [10.275, 5.911, 20.704], [4.168, 5.936, 23.82], [9.02, 2.483, 21.44], [1.397, 7.685, 25.576], [0.034, 4.189, 24.104], [10.047, 5.506, 18.21], [0.627, 9.877, 20.908], [9.09, 0.686, 25.624], [9.417, 9.44, 23.808], [3.065, 2.625, 19.999], [3.838, 0.68, 25.626], [1.448, 2.445, 23.62], [8.258, 7.363, 21.142], [0.17, 3.266, 20.82], [5.275, 0.131, 21.788], [0.868, 4.572, 19.573], [5.285, 4.188, 24.107], [8.801, 6.203, 16.172], [0.404, 2.629, 16.15], [9.291, 3.795, 16.583], [4.17, 2.438, 23.82], [1.444, 9.436, 23.617], [9.093, 4.187, 25.627], [5.279, 0.686, 24.101], [5.754, 5.691, 19.728], [8.01, 1.247, 15.376], [1.401, 4.188, 25.582], [9.176, 5.223, 13.437], [9.418, 5.938, 23.817], [1.439, 3.55, 14.703], [3.453, 4.846, 13.802], [0.051, 8.03, 21.977], [5.848, 4.567, 12.444], [8.922, 5.088, 17.305], [5.76, 2.159, 19.995], [2.277, 8.876, 17.62], [7.105, 1.511, 19.619], [6.53, 8.944, 19.436], [5.345, 7.143, 13.527], [10.165, 8.293, 19.697], [2.52, 10.134, 21.022], [4.603, 5.667, 12.684], [7.675, 0.674, 20.844], [8.223, 2.561, 19.513], [6.949, 2.456, 16.706], [6.981, 0.638, 18.38], [3.958, 6.949, 17.532], [0.85, 6.639, 14.731], [3.569, 8.346, 16.981], [9.648, 0.974, 16.463], [0.705, 9.162, 15.378], [1.688, 1.153, 16.736], [6.396, 2.387, 14.24], [5.655, 3.108, 15.685], [7.027, 9.205, 17.63], [4.769, 9.248, 16.983], [9.792, 7.328, 20.817], [9.504, 6.53, 14.475], [4.059, 2.359, 15.953]]}, "structure_after_r2SCAN": {"cell_angstrom": [10.5, 10.5, 31.0], "elements": "O O Si O O Si O Si Si O O O Si O O O O O O O O O O Si O O O O O Si Si O Si Si O O O O Si O O O O Si Si O Si Si Si O O Si Si O Si O O O Si O O O Si O Si O O Si O O O Si O O Hf O O O Hf O Hf O O O O O O Hf O O Hf O O O O O Hf O Hf O Hf O Hf O Hf Hf O Hf Hf Hf O Hf O O Hf O O Hf O Hf O Hf O O O O O O O O Hf Hf O Hf O O O O Hf O Hf O O O O O O O P O O P O O O O W O O O O O O P O O O O W W O P W O", "tags": "101110010000011110111100011001100101111000100010100000101101001000011010121221211211122112111121122211222212222121212122112212211112111222211212111111111111111111111111111111", "positions_angstrom": [[6.628, 7.576, 11.422], [4.267, 9.809, 8.975], [2.04, 1.388, 11.873], [9.579, 2.443, 14.344], [0.438, 1.668, 12.075], [1.011, 0.326, 6.928], [6.202, 9.382, 7.055], [7.511, 0.074, 12.055], [4.406, 6.244, 7.396], [1.91, 1.123, 5.826], [3.037, 5.492, 7.787], [6.726, 3.792, 5.367], [10.164, 8.204, 6.815], [1.161, 6.496, 10.138], [8.552, 0.717, 13.1], [2.461, 0.067, 12.7], [8.677, 2.982, 11.777], [7.624, 4.59, 7.785], [2.174, 9.098, 10.522], [6.402, 9.772, 12.912], [2.835, 2.655, 12.484], [2.56, 1.12, 10.338], [8.337, 10.475, 8.045], [10.288, 6.881, 9.356], [7.386, 8.302, 9.094], [2.012, 4.075, 9.587], [8.347, 9.548, 11.13], [5.408, 3.419, 7.649], [9.9, 5.67, 8.351], [2.716, 9.107, 12.058], [5.703, 8.409, 12.472], [10.489, 1.35, 7.633], [3.357, 1.663, 6.353], [1.984, 5.245, 10.715], [8.288, 2.269, 6.713], [3.547, 5.741, 11.178], [2.043, 8.039, 13.022], [1.376, 4.721, 12.121], [7.922, 8.094, 10.584], [9.252, 4.658, 5.863], [2.946, 2.609, 7.634], [0.332, 9.541, 6.202], [4.286, 8.79, 11.838], [2.288, 4.052, 7.962], [7.985, 3.82, 6.395], [8.599, 2.178, 9.349], [7.655, 2.573, 10.595], [4.647, 9.438, 7.434], [2.756, 10.225, 9.504], [0.233, 6.815, 6.18], [1.908, 10.267, 8.152], [6.268, 4.406, 8.638], [8.918, 1.454, 7.952], [4.84, 5.424, 6.031], [2.143, 3.878, 13.301], [10.433, 8.205, 8.429], [5.664, 5.028, 15.522], [6.61, 3.717, 10.057], [7.622, 9.087, 7.708], [9.162, 7.071, 10.502], [4.16, 0.255, 6.581], [5.475, 5.844, 8.605], [9.523, 2.045, 12.81], [4.175, 7.852, 7.187], [10.364, 5.351, 6.818], [8.543, 8.26, 6.656], [1.026, 4.237, 6.961], [1.661, 7.967, 14.636], [4.656, 3.9, 17.733], [4.233, 2.712, 5.437], [6.861, 1.246, 11.126], [5.255, 3.833, 6.052], [7.102, 10.22, 15.761], [6.706, 0.594, 25.342], [4.018, 0.768, 20.25], [6.709, 4.094, 25.352], [1.455, 0.592, 25.343], [8.826, 9.096, 17.414], [2.75, 9.335, 24.974], [0.534, 0.154, 18.996], [4.426, 4.157, 19.948], [9.476, 2.342, 23.583], [3.972, 0.569, 18.332], [7.678, 5.137, 17.83], [3.124, 7.906, 15.346], [9.148, 7.594, 25.395], [6.754, 5.841, 23.391], [0.482, 9.955, 17.213], [1.415, 3.388, 17.689], [6.751, 9.344, 23.385], [6.915, 5.634, 21.358], [10.271, 0.665, 21.734], [2.766, 5.17, 19.867], [5.819, 7.511, 21.71], [6.755, 2.351, 23.389], [6.706, 7.488, 16.871], [5.702, 5.846, 17.55], [1.503, 5.838, 23.391], [2.753, 2.338, 24.976], [6.707, 7.595, 25.344], [6.737, 9.164, 21.255], [5.348, 4.32, 21.686], [8.002, 9.341, 24.969], [4.223, 9.337, 23.583], [0.089, 0.592, 23.869], [8.003, 2.34, 24.973], [8.82, 7.838, 13.536], [8.003, 5.841, 24.976], [2.752, 5.836, 24.978], [0.088, 7.591, 23.87], [3.896, 7.588, 25.401], [3.149, 2.158, 17.626], [3.901, 4.087, 25.403], [8.223, 4.17, 21.55], [5.337, 7.589, 23.873], [10.353, 5.842, 20.482], [4.225, 5.839, 23.59], [9.11, 2.398, 21.262], [1.455, 7.588, 25.346], [0.092, 4.092, 23.873], [10.225, 5.482, 17.993], [0.752, 9.771, 20.766], [9.147, 0.589, 25.394], [9.474, 9.342, 23.577], [3.161, 2.541, 19.751], [3.895, 0.583, 25.396], [1.505, 2.348, 23.39], [8.336, 7.294, 20.857], [0.257, 3.199, 20.651], [5.36, 0.033, 21.543], [0.988, 4.512, 19.43], [5.342, 4.091, 23.877], [8.914, 6.235, 16.034], [0.424, 2.58, 16.096], [9.28, 3.782, 16.467], [4.228, 2.341, 23.589], [1.501, 9.339, 23.387], [9.151, 4.089, 25.397], [5.337, 0.589, 23.871], [5.807, 5.645, 19.519], [7.971, 1.414, 15.517], [1.458, 4.091, 25.351], [9.14, 5.118, 13.379], [9.475, 5.841, 23.587], [1.402, 3.509, 14.613], [3.435, 4.844, 13.777], [0.107, 7.943, 21.743], [5.847, 4.599, 12.416], [9.025, 5.117, 17.171], [5.847, 2.113, 19.769], [2.309, 8.848, 17.492], [7.204, 1.468, 19.419], [6.581, 8.902, 19.18], [5.313, 7.191, 13.512], [10.287, 8.214, 19.447], [2.636, 10.066, 20.799], [4.603, 5.685, 12.706], [7.751, 0.612, 20.629], [8.315, 2.514, 19.31], [6.847, 2.593, 16.776], [7.093, 0.611, 18.163], [4.007, 6.95, 17.452], [0.903, 6.494, 14.537], [3.591, 8.317, 16.849], [9.658, 0.98, 16.469], [0.641, 8.983, 15.284], [1.702, 1.068, 16.567], [6.429, 2.495, 14.317], [5.568, 3.23, 15.707], [7.063, 9.177, 17.411], [4.782, 9.224, 16.751], [9.872, 7.261, 20.563], [9.546, 6.48, 14.311], [3.973, 2.397, 15.713]]}, "run_times": ["melt and quench of 2 cells with the learned potential PET-MAD, 64 runs (174 atoms): 2,220 to 6,675 s each on 4 vCPUs (AMD EPYC, Intel Xeon).", "r²SCAN relaxation, 128 runs (174 atoms): 137 to 687 s each on 16 vCPUs (AMD EPYC, Intel Xeon).", "HSE06 single point, 4 runs (174 atoms): 412 to 804 s each on 16 vCPUs (AMD EPYC, Intel Xeon)."]}